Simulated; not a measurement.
{"formula": "La4N2S3", "space_group": "C2/c", "property": "orbital make-up of the electronic states", "method": {"name": "r²SCAN, with Löwdin's projections of the states", "program": "our DFT code", "known_error": "In our tests on 61 crystals, our DFT code and VASP agreed within 0.05 eV on a centre and 1 point on a share nine times in ten, but another choice of orbitals often changes a share by 10 to 60% of itself, and typically moves a centre by 0.1 eV, or by 0.3 for an early metal's d and 0.7 for a metal's p."}, "notes": ["Our DFT code projects the states on free atoms' orbitals, made orthogonal by Löwdin's method, and our own script averages over energy, so counts and shares are approximate.", "A shell's centre is the mean energy of the middle 80% of its filled states, over all its element's atoms, and its marks are the means around their 10% and 90% points. Its count includes its share of the bonds, so a formally empty shell has one too.", "What a shell has below the lowest energy that is counted, as in the 2s bands of N, O and F, is left out, so its count can be short.", "Energies are from the valence-band top, and states are counted down to −12 eV. A shell may have gaps between its marks, so its centre is a mean and needn't be a level. Weight in a distant band can pull a mark far out, and the centre too.", "The shares of the highest filled and the lowest empty state are means over any states that are degenerate with them. Those within 0.3 eV can differ, since a flatter band nearby can outweigh that state.", "The rest of the states lies in shells that aren't named, such as most elements' outer s, or in no orbital, as between the atoms. Most metals' empty p shells aren't projected on, so their neighbours' counts and shares take in part of that weight.", "The d shell of La is wide enough to take in part of the neighbours' states, so its weight in the filled states can be too high.", "The f shell of La is empty in the free atom, so its count is mixed in from other states, and its weight in the filled states depends much on the projection.", "r²SCAN puts the empty f levels of La too low, so their share of the lowest empty states can be too high.", "The remaining notes are on the crystal's structure and ground state.", "The gap in r²SCAN is typically 20 to 30% too narrow, by our tests."], "structure": {"cell": {"a": 12.999, "b": 10.131, "c": 6.498, "beta": 90.67}, "sites": [["La", "8f", 0.1226, 0.1774, 0.4675], ["La", "8f", 0.1608, 0.4183, 0.9333], ["N", "8f", 0.2038, 0.3739, 0.5874], ["S", "4e", 0, 0.4021, 0.25], ["S", "8f", 0.1177, 0.1303, 0.972]], "relaxed_in": "r²SCAN", "starting_structure": "a calculated one from the Alexandria database"}, "values": {"filled_shells": {"La 5d": {"electrons_per_atom": 1.7, "centre_eV": -2.37, "lower_mark_eV": -9.8, "upper_mark_eV": -0.6}, "La 4f": {"electrons_per_atom": 0.2, "centre_eV": -0.93, "lower_mark_eV": -4.9, "upper_mark_eV": -0.2}, "N 2p": {"electrons_per_atom": 3.8, "centre_eV": -0.88, "lower_mark_eV": -2.0, "upper_mark_eV": -0.2}, "S 3p": {"electrons_per_atom": 4.7, "centre_eV": -1.81, "lower_mark_eV": -2.7, "upper_mark_eV": -0.6}}, "shares_within_0.3_eV_of_the_valence_band_top_percent": {"N 2p": 53, "S 3p": 24, "La 5d": 10, "La 4f": 7, "the rest": 5}, "shares_within_0.3_eV_of_the_conduction_band_bottom_percent": {"La 5d": 79, "La 4f": 8, "N 2p": 3, "S 3p": 3, "the rest": 7}, "shares_of_the_highest_filled_state_percent": {"N 2p": 54, "S 3p": 27, "La 4f": 9, "La 5d": 5, "the rest": 5}, "shares_of_the_lowest_empty_state_percent": {"La 5d": 83, "La 4f": 5, "S 3p": 3, "N 2p": 3, "the rest": 6}}, "ground_state": {"method": "r²SCAN", "program": "our DFT code", "energy_above_hull_meV_per_atom": 0, "magnetic_order": "none"}, "run_times": {"this_property": ["Our DFT code, r²SCAN single point with density of states (18 atoms, 4×4×4 k-mesh, 441-point k-mesh for the density of states): 48 s on 16 vCPUs (AMD EPYC)."]}}